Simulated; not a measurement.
{"material": "amorphous Ba₀.₈Ti₀.₂O₁.₂ on 4H-SiC", "family": "amorphous insulators on GaN and silicon carbide", "design": {"channel": "4H-SiC", "host": "Ba", "guest": "Ti", "share": 0.2, "nitrogen": 0}, "what": "one periodic stack of amorphous Ba₀.₈Ti₀.₂O₁.₂ and 4H-SiC(0001), with two interfaces", "formula": "Ba32Ti8C120H24O60Si120", "method": "Quenched from the melt with the learned potential PET-MAD, and partly relaxed in r²SCAN with the channel's inner planes held. The barriers use this stack's line-up, HSE06 edges for the channel, and dielectric-dependent PBE0 edges for the vibrating glass. The channel is two mirrored halves, whose backs are capped with hydrogen and face each other across a gap.", "check_against_measurements": {"summary": "Barriers for holes were compared with 18 photoemission values from three groups, mostly of simple oxides on GaN. A change of insulator within one group's values was 0.63 eV off, against 1.03 eV for predicting no change, but among the metal oxides alone it was hardly better than predicting no change. Barriers for electrons failed the same check (1.6 eV off, no better than no change), and oxynitrides, the interface's own dipole and the other properties are unchecked.", "properties": {"barrier for holes": {"bar": "missed, with an error in a change of 0.63 eV, where 0.5 was allowed and predicting no change gives 1.03", "least_change_taken_as_resolved": "0.65 eV"}}, "failed": {"barrier for electrons": "an error in a change of 1.63 eV, against a bar of 0.50 and 1.60 for predicting no change"}}, "known_limit": "Against 12 measured cases on GaN and SiC, ten of this method's conduction edges were within about 0.8 eV, as often high as low. MgO's was about 3 eV too low, and that of an oxide of Al and Ti 1.5 eV too high. So a change in the barrier for electrons between insulators was no better than predicting none.", "caveats": ["By our own rule, a cell is partly crystallised if its cations' strongest Bragg peak is over half a perfect crystal's. Glassy ones have 0.15 to 0.4 of it, and some lie between.", "The hybrid's gaps of these glasses can miss those of real films by about 2 eV either way. Silica's is 9.9 eV against a measured 8.9 (Afanas'ev and Stesmans, 2000), and MgO's barriers on GaN are 2.3 eV for holes and 0.1 for electrons, against a measured 1.2 and 2.8 (Supardan and colleagues, 2019)."], "quench_ps": 13.8, "partly_crystallised": false, "strongest_bragg_peak_of_the_cations": 0.241, "barriers_ev": {"electrons": 0.872, "holes": 0.637}, "r2scan_gap_at_one_k_point_ev": 1.538, "largest_force_left_ev_angstrom": 0.243, "structure_from_learned_potential": {"lattice_angstrom": [[9.228, 5.328, 0.0], [-9.228, 5.328, 0.0], [0.0, 0.0, 50.962]], "sites_fractional": [["Si", 0.9962, 0.5046, 0.5381], ["Si", 0.1715, 0.8351, 0.5405], ["Si", 0.0019, 0.0058, 0.5396], ["Si", 0.1651, 0.3341, 0.5405], ["Si", 0.336, 0.6726, 0.5394], ["Si", 0.3336, 0.1734, 0.5401], ["Si", 0.5004, 0.501, 0.5266], ["Si", 0.6634, 0.8364, 0.5396], ["Si", 0.5034, 0.0029, 0.5403], ["Si", 0.6722, 0.3421, 0.5379], ["Si", 0.8356, 0.6676, 0.5393], ["Si", 0.8341, 0.1711, 0.5269], ["C", 0.1677, 0.6676, 0.5261], ["C", 0.3369, 0.0056, 0.5274], ["C", 0.1669, 0.1708, 0.5263], ["C", 0.3317, 0.5011, 0.5259], ["C", 0.5009, 0.8371, 0.5259], ["C", 0.502, 0.3338, 0.5246], ["C", 0.6692, 0.6718, 0.5257], ["C", 0.832, 0.0008, 0.5254], ["C", 0.6663, 0.1713, 0.5252], ["C", 0.8336, 0.505, 0.5244], ["C", 0.0014, 0.8366, 0.5272], ["C", 0.0029, 0.3387, 0.5254], ["Si", 0.167, 0.668, 0.4891], ["Si", 0.333, 0.0001, 0.4897], ["Si", 0.1668, 0.1667, 0.4892], ["Si", 0.3312, 0.4999, 0.4879], ["Si", 0.4993, 0.8342, 0.489], ["Si", 0.5001, 0.3317, 0.4875], ["Si", 0.6688, 0.6691, 0.4878], ["Si", 0.833, 0.9987, 0.4878], ["Si", 0.6649, 0.167, 0.4876], ["Si", 0.834, 0.5017, 0.4882], ["Si", 0.0013, 0.8339, 0.4896], ["Si", 0.002, 0.3354, 0.4877], ["C", 0.1667, 0.5, 0.4761], ["C", 0.3333, 0.8333, 0.4761], ["C", 0.1667, 1.0, 0.4761], ["C", 0.3333, 0.3333, 0.4761], ["C", 0.5, 0.6667, 0.4761], ["C", 0.5, 0.1667, 0.4761], ["C", 0.6667, 0.5, 0.4761], ["C", 0.8333, 0.8333, 0.4761], ["C", 0.6667, 1.0, 0.4761], ["C", 0.8333, 0.3333, 0.4761], ["C", 0.0, 0.6667, 0.4761], ["C", 0.0, 0.1667, 0.4761], ["Si", 0.1667, 0.5, 0.4389], ["Si", 0.3333, 0.8333, 0.4389], ["Si", 0.1667, 1.0, 0.4389], ["Si", 0.3333, 0.3333, 0.4389], ["Si", 0.5, 0.6667, 0.4389], ["Si", 0.5, 0.1667, 0.4389], ["Si", 0.6667, 0.5, 0.4389], ["Si", 0.8333, 0.8333, 0.4389], ["Si", 0.6667, 1.0, 0.4389], ["Si", 0.8333, 0.3333, 0.4389], ["Si", 0.0, 0.6667, 0.4389], ["Si", 0.0, 0.1667, 0.4389], ["C", 0.1667, 0.6667, 0.4266], ["C", 0.3333, 0.0, 0.4266], ["C", 0.1667, 0.1667, 0.4266], ["C", 0.3333, 0.5, 0.4266], ["C", 0.5, 0.8333, 0.4266], ["C", 0.5, 0.3333, 0.4266], ["C", 0.6667, 0.6667, 0.4266], ["C", 0.8333, 0.0, 0.4266], ["C", 0.6667, 0.1667, 0.4266], ["C", 0.8333, 0.5, 0.4266], ["C", 0.0, 0.8333, 0.4266], ["C", 0.0, 0.3333, 0.4266], ["Si", 0.1667, 0.6667, 0.3895], ["Si", 0.3333, 0.0, 0.3895], ["Si", 0.1667, 0.1667, 0.3895], ["Si", 0.3333, 0.5, 0.3895], ["Si", 0.5, 0.8333, 0.3895], ["Si", 0.5, 0.3333, 0.3895], ["Si", 0.6667, 0.6667, 0.3895], ["Si", 0.8333, 0.0, 0.3895], ["Si", 0.6667, 0.1667, 0.3895], ["Si", 0.8333, 0.5, 0.3895], ["Si", 0.0, 0.8333, 0.3895], ["Si", 0.0, 0.3333, 0.3895], ["C", 1.0, 0.5, 0.3773], ["C", 0.1667, 0.8333, 0.3773], ["C", 0.0, 0.0, 0.3773], ["C", 0.1667, 0.3333, 0.3773], ["C", 0.3333, 0.6667, 0.3773], ["C", 0.3333, 0.1667, 0.3773], ["C", 0.5, 0.5, 0.3773], ["C", 0.6667, 0.8333, 0.3773], ["C", 0.5, 1.0, 0.3773], ["C", 0.6667, 0.3333, 0.3773], ["C", 0.8333, 0.6667, 0.3773], ["C", 0.8333, 0.1667, 0.3773], ["Si", 1.0, 0.5, 0.3401], ["Si", 0.1667, 0.8333, 0.3401], ["Si", 0.0, 0.0, 0.3401], ["Si", 0.1667, 0.3333, 0.3401], ["Si", 0.3333, 0.6667, 0.3401], ["Si", 0.3333, 0.1667, 0.3401], ["Si", 0.5, 0.5, 0.3401], ["Si", 0.6667, 0.8333, 0.3401], ["Si", 0.5, 1.0, 0.3401], ["Si", 0.6667, 0.3333, 0.3401], ["Si", 0.8333, 0.6667, 0.3401], ["Si", 0.8333, 0.1667, 0.3401], ["C", 0.1667, 0.6667, 0.3277], ["C", 0.3333, 0.0, 0.3277], ["C", 0.1667, 0.1667, 0.3277], ["C", 0.3333, 0.5, 0.3277], ["C", 0.5, 0.8333, 0.3277], ["C", 0.5, 0.3333, 0.3277], ["C", 0.6667, 0.6667, 0.3277], ["C", 0.8333, 0.0, 0.3277], ["C", 0.6667, 0.1667, 0.3277], ["C", 0.8333, 0.5, 0.3277], ["C", 0.0, 0.8333, 0.3277], ["C", 0.0, 0.3333, 0.3277], ["H", 0.1667, 0.6667, 0.3067], ["H", 0.3333, 0.0, 0.3067], ["H", 0.1667, 0.1667, 0.3067], ["H", 0.3333, 0.5, 0.3067], ["H", 0.5, 0.8333, 0.3067], ["H", 0.5, 0.3333, 0.3067], ["H", 0.6667, 0.6667, 0.3067], ["H", 0.8333, 0.0, 0.3067], ["H", 0.6667, 0.1667, 0.3067], ["H", 0.8333, 0.5, 0.3067], ["H", 0.0, 0.8333, 0.3067], ["H", 0.0, 0.3333, 0.3067], ["Si", 0.0008, 0.5052, 0.9994], ["Si", 0.1628, 0.8289, 0.9977], ["Si", 0.9984, 0.9993, 0.9994], ["Si", 0.1731, 0.337, 0.9987], ["Si", 0.3294, 0.6635, 0.9982], ["Si", 0.3346, 0.1677, 0.0074], ["Si", 0.5034, 0.5087, 0.9982], ["Si", 0.6751, 0.8423, 0.9983], ["Si", 0.5017, 0.0003, 0.9967], ["Si", 0.6676, 0.3379, 0.9978], ["Si", 0.833, 0.6681, 0.0089], ["Si", 0.8378, 0.1725, 0.999], ["C", 0.167, 0.6691, 0.0122], ["C", 0.3331, 0.9983, 0.011], ["C", 0.1656, 0.1654, 0.0123], ["C", 0.3366, 0.5021, 0.0122], ["C", 0.502, 0.8342, 0.0104], ["C", 0.5012, 0.3378, 0.0115], ["C", 0.6679, 0.6721, 0.0126], ["C", 0.8374, 0.0058, 0.0124], ["C", 0.6676, 0.1698, 0.0105], ["C", 0.8318, 0.5, 0.0132], ["C", 0.0015, 0.8357, 0.0126], ["C", 0.0041, 0.3378, 0.0114], ["Si", 0.1671, 0.6669, 0.0489], ["Si", 0.3337, 0.9983, 0.0493], ["Si", 0.1655, 0.1669, 0.0499], ["Si", 0.3336, 0.5007, 0.0488], ["Si", 0.5006, 0.8338, 0.0481], ["Si", 0.5007, 0.3348, 0.0496], ["Si", 0.6654, 0.668, 0.0501], ["Si", 0.8335, 0.0014, 0.0492], ["Si", 0.6668, 0.1667, 0.0483], ["Si", 0.8333, 0.4987, 0.0502], ["Si", 0.0011, 0.8344, 0.0501], ["Si", 0.0012, 0.3346, 0.0487], ["C", 0.1667, 0.5, 0.0617], ["C", 0.3333, 0.8333, 0.0617], ["C", 0.1667, 1.0, 0.0617], ["C", 0.3333, 0.3333, 0.0617], ["C", 0.5, 0.6667, 0.0617], ["C", 0.5, 0.1667, 0.0617], ["C", 0.6667, 0.5, 0.0617], ["C", 0.8333, 0.8333, 0.0617], ["C", 0.6667, 1.0, 0.0617], ["C", 0.8333, 0.3333, 0.0617], ["C", 0.0, 0.6667, 0.0617], ["C", 0.0, 0.1667, 0.0617], ["Si", 0.1667, 0.5, 0.0988], ["Si", 0.3333, 0.8333, 0.0988], ["Si", 0.1667, 1.0, 0.0988], ["Si", 0.3333, 0.3333, 0.0988], ["Si", 0.5, 0.6667, 0.0988], ["Si", 0.5, 0.1667, 0.0988], ["Si", 0.6667, 0.5, 0.0988], ["Si", 0.8333, 0.8333, 0.0988], ["Si", 0.6667, 1.0, 0.0988], ["Si", 0.8333, 0.3333, 0.0988], ["Si", 0.0, 0.6667, 0.0988], ["Si", 0.0, 0.1667, 0.0988], ["C", 0.1667, 0.6667, 0.1112], ["C", 0.3333, 0.0, 0.1112], ["C", 0.1667, 0.1667, 0.1112], ["C", 0.3333, 0.5, 0.1112], ["C", 0.5, 0.8333, 0.1112], ["C", 0.5, 0.3333, 0.1112], ["C", 0.6667, 0.6667, 0.1112], ["C", 0.8333, 0.0, 0.1112], ["C", 0.6667, 0.1667, 0.1112], ["C", 0.8333, 0.5, 0.1112], ["C", 0.0, 0.8333, 0.1112], ["C", 0.0, 0.3333, 0.1112], ["Si", 0.1667, 0.6667, 0.1482], ["Si", 0.3333, 0.0, 0.1482], ["Si", 0.1667, 0.1667, 0.1482], ["Si", 0.3333, 0.5, 0.1482], ["Si", 0.5, 0.8333, 0.1482], ["Si", 0.5, 0.3333, 0.1482], ["Si", 0.6667, 0.6667, 0.1482], ["Si", 0.8333, 0.0, 0.1482], ["Si", 0.6667, 0.1667, 0.1482], ["Si", 0.8333, 0.5, 0.1482], ["Si", 0.0, 0.8333, 0.1482], ["Si", 0.0, 0.3333, 0.1482], ["C", 1.0, 0.5, 0.1605], ["C", 0.1667, 0.8333, 0.1605], ["C", 0.0, 0.0, 0.1605], ["C", 0.1667, 0.3333, 0.1605], ["C", 0.3333, 0.6667, 0.1605], ["C", 0.3333, 0.1667, 0.1605], ["C", 0.5, 0.5, 0.1605], ["C", 0.6667, 0.8333, 0.1605], ["C", 0.5, 1.0, 0.1605], ["C", 0.6667, 0.3333, 0.1605], ["C", 0.8333, 0.6667, 0.1605], ["C", 0.8333, 0.1667, 0.1605], ["Si", 1.0, 0.5, 0.1976], ["Si", 0.1667, 0.8333, 0.1976], ["Si", 0.0, 0.0, 0.1976], ["Si", 0.1667, 0.3333, 0.1976], ["Si", 0.3333, 0.6667, 0.1976], ["Si", 0.3333, 0.1667, 0.1976], ["Si", 0.5, 0.5, 0.1976], ["Si", 0.6667, 0.8333, 0.1976], ["Si", 0.5, 1.0, 0.1976], ["Si", 0.6667, 0.3333, 0.1976], ["Si", 0.8333, 0.6667, 0.1976], ["Si", 0.8333, 0.1667, 0.1976], ["C", 0.1667, 0.6667, 0.21], ["C", 0.3333, 0.0, 0.21], ["C", 0.1667, 0.1667, 0.21], ["C", 0.3333, 0.5, 0.21], ["C", 0.5, 0.8333, 0.21], ["C", 0.5, 0.3333, 0.21], ["C", 0.6667, 0.6667, 0.21], ["C", 0.8333, 0.0, 0.21], ["C", 0.6667, 0.1667, 0.21], ["C", 0.8333, 0.5, 0.21], ["C", 0.0, 0.8333, 0.21], ["C", 0.0, 0.3333, 0.21], ["H", 0.1667, 0.6667, 0.231], ["H", 0.3333, 0.0, 0.231], ["H", 0.1667, 0.1667, 0.231], ["H", 0.3333, 0.5, 0.231], ["H", 0.5, 0.8333, 0.231], ["H", 0.5, 0.3333, 0.231], ["H", 0.6667, 0.6667, 0.231], ["H", 0.8333, 0.0, 0.231], ["H", 0.6667, 0.1667, 0.231], ["H", 0.8333, 0.5, 0.231], ["H", 0.0, 0.8333, 0.231], ["H", 0.0, 0.3333, 0.231], ["O", 0.7392, 0.4552, 0.8508], ["O", 0.5293, 0.5335, 0.9673], ["Ba", 0.0445, 0.9459, 0.7309], ["O", 0.698, 0.0793, 0.6356], ["O", 0.8431, 0.3472, 0.6119], ["O", 0.9644, 0.8538, 0.845], ["O", 0.7047, 0.8581, 0.9669], ["O", 0.2693, 0.0876, 0.6299], ["Ti", 0.406, 0.8086, 0.6877], ["Ba", 0.5192, 0.5479, 0.583], ["O", 0.9704, 0.4934, 0.5691], ["O", 0.9582, 0.65, 0.7327], ["Ti", 0.4439, 0.7175, 0.7963], ["Ti", 0.8189, 0.6161, 0.7573], ["Ba", 0.7503, 0.6722, 0.8223], ["Ba", 0.4517, 0.2666, 0.866], ["Ba", 0.1314, 0.5765, 0.7569], ["O", 0.9802, 0.5115, 0.9685], ["O", 0.8319, 0.7829, 0.7677], ["O", 0.4415, 0.2176, 0.9126], ["O", 0.3111, 0.6813, 0.7149], ["O", 0.9765, 0.3672, 0.8587], ["Ti", 0.8793, 0.047, 0.9454], ["O", 0.7547, 0.9868, 0.9181], ["O", 0.034, 0.1605, 0.9241], ["Ba", 0.5719, 0.5502, 0.6583], ["Ti", 0.8268, 0.2713, 0.6446], ["O", 0.586, 0.866, 0.7778], ["Ba", 0.147, 0.5533, 0.6042], ["O", 0.2499, 0.0386, 0.7662], ["O", 0.5037, 0.7045, 0.8297], ["O", 0.9577, 0.6312, 0.6195], ["O", 0.4602, 0.125, 0.825], ["O", 0.2222, 0.2157, 0.7207], ["Ba", 0.8507, 0.1035, 0.7619], ["O", 0.8071, 0.97, 0.7228], ["O", 0.492, 0.9979, 0.9653], ["O", 0.1764, 0.0793, 0.8745], ["Ba", 0.0579, 0.8921, 0.6053], ["Ba", 0.0139, 0.6661, 0.6733], ["Ba", 0.4992, 0.9521, 0.8495], ["Ba", 0.0923, 0.446, 0.9338], ["O", 0.6825, 0.1846, 0.8736], ["Ti", 0.0913, 0.8838, 0.8718], ["O", 0.8609, 0.4402, 0.9062], ["O", 0.5571, 0.7797, 0.6782], ["Ba", 0.8299, 0.984, 0.6756], ["O", 0.3469, 0.3475, 0.6663], ["O", 0.288, 0.7743, 0.6591], ["O", 0.5361, 0.0179, 0.5714], ["Ba", 0.7174, 0.2874, 0.8078], ["O", 0.82, 0.6501, 0.5712], ["O", 0.2993, 0.762, 0.799], ["O", 0.3252, 0.5666, 0.9016], ["O", 0.9958, 0.2737, 0.6518], ["Ba", 0.5892, 0.7244, 0.7353], ["O", 0.01, 0.8146, 0.9034], ["Ba", 0.4773, 0.8344, 0.6179], ["O", 0.348, 0.2073, 0.5708], ["Ti", 0.822, 0.3764, 0.8724], ["Ba", 0.8222, 0.1176, 0.587], ["O", 0.3787, 0.5615, 0.7745], ["O", 0.6744, 0.3496, 0.5691], ["O", 0.3098, 0.6442, 0.9671], ["O", 0.1843, 0.3245, 0.9678], ["Ba", 0.2193, 0.2828, 0.623], ["Ba", 0.4333, 0.9676, 0.7525], ["O", 0.1803, 0.8288, 0.5716], ["Ba", 0.1995, 0.9387, 0.8103], ["O", 0.8437, 0.5371, 0.7872], ["Ba", 0.2009, 0.0174, 0.9326], ["Ba", 0.5036, 0.181, 0.6059], ["Ba", 0.3779, 0.3109, 0.7584], ["Ba", 0.375, 0.3937, 0.931], ["O", 0.0095, 0.8898, 0.6786], ["O", 0.1413, 0.8252, 0.9667], ["O", 0.23, 0.8348, 0.8619], ["Ba", 0.2998, 0.0946, 0.6781], ["O", 0.7853, 0.3666, 0.6691], ["O", 0.6714, 0.3604, 0.967], ["O", 0.1565, 0.3475, 0.5717], ["O", 0.3485, 0.669, 0.5706], ["Ti", 0.8177, 0.507, 0.5973], ["Ba", 0.6475, 0.1945, 0.9302], ["Ba", 0.9376, 0.1042, 0.8789], ["O", 0.9801, 0.3439, 0.7355], ["O", 0.6436, 0.5057, 0.7408], ["Ba", 0.2319, 0.5864, 0.8593], ["O", 0.661, 0.1868, 0.7621], ["O", 0.9947, 0.9914, 0.9675], ["Ba", 0.1701, 0.3813, 0.6968], ["O", 0.9885, 0.0191, 0.5706], ["O", 0.6553, 0.4706, 0.6145], ["Ba", 0.4934, 0.7872, 0.9347], ["O", 0.6685, 0.8349, 0.5711], ["Ba", 0.7508, 0.3281, 0.7201], ["O", 0.8464, 0.1715, 0.9663], ["O", 0.4623, 0.9875, 0.7009], ["O", 0.4223, 0.5791, 0.6224], ["Ba", 0.8627, 0.6277, 0.9414]]}, "structure_after_r2scan": {"lattice_angstrom": [[9.228, 5.328, 0.0], [-9.228, 5.328, 0.0], [0.0, 0.0, 50.962]], "sites_fractional": [["Si", 0.9953, 0.5005, 0.5385], ["Si", 0.1707, 0.8334, 0.5405], ["Si", 0.0025, 0.0017, 0.5397], ["Si", 0.1646, 0.3291, 0.5398], ["Si", 0.3323, 0.6679, 0.5399], ["Si", 0.3332, 0.1701, 0.5401], ["Si", 0.4997, 0.498, 0.528], ["Si", 0.6611, 0.8303, 0.5389], ["Si", 0.5021, 0.9987, 0.54], ["Si", 0.671, 0.3387, 0.5376], ["Si", 0.835, 0.6633, 0.5395], ["Si", 0.8341, 0.1691, 0.5283], ["C", 0.1659, 0.665, 0.5264], ["C", 0.3365, 0.0031, 0.5272], ["C", 0.1665, 0.1664, 0.5261], ["C", 0.3311, 0.4984, 0.5259], ["C", 0.4982, 0.8323, 0.5259], ["C", 0.5009, 0.3313, 0.5246], ["C", 0.6689, 0.6677, 0.5255], ["C", 0.8319, 0.9986, 0.5259], ["C", 0.6658, 0.168, 0.5252], ["C", 0.8336, 0.5016, 0.5245], ["C", 0.0002, 0.8332, 0.5273], ["C", 0.0026, 0.3358, 0.5253], ["Si", 0.1666, 0.6674, 0.4894], ["Si", 0.333, 0.9997, 0.4898], ["Si", 0.1667, 0.1658, 0.4892], ["Si", 0.3316, 0.4995, 0.4881], ["Si", 0.4985, 0.8331, 0.4891], ["Si", 0.4999, 0.3317, 0.4875], ["Si", 0.6683, 0.668, 0.4878], ["Si", 0.8329, 0.9987, 0.488], ["Si", 0.6653, 0.1667, 0.4877], ["Si", 0.8341, 0.5013, 0.4884], ["Si", 0.0011, 0.8332, 0.4897], ["Si", 0.0016, 0.3347, 0.4878], ["C", 0.1667, 0.5, 0.4761], ["C", 0.3333, 0.8333, 0.4761], ["C", 0.1667, 1.0, 0.4761], ["C", 0.3333, 0.3333, 0.4761], ["C", 0.5, 0.6667, 0.4761], ["C", 0.5, 0.1667, 0.4761], ["C", 0.6667, 0.5, 0.4761], ["C", 0.8333, 0.8333, 0.4761], ["C", 0.6667, 1.0, 0.4761], ["C", 0.8333, 0.3333, 0.4761], ["C", 0.0, 0.6667, 0.4761], ["C", 0.0, 0.1667, 0.4761], ["Si", 0.1667, 0.5, 0.4389], ["Si", 0.3333, 0.8333, 0.4389], ["Si", 0.1667, 1.0, 0.4389], ["Si", 0.3333, 0.3333, 0.4389], ["Si", 0.5, 0.6667, 0.4389], ["Si", 0.5, 0.1667, 0.4389], ["Si", 0.6667, 0.5, 0.4389], ["Si", 0.8333, 0.8333, 0.4389], ["Si", 0.6667, 1.0, 0.4389], ["Si", 0.8333, 0.3333, 0.4389], ["Si", 0.0, 0.6667, 0.4389], ["Si", 0.0, 0.1667, 0.4389], ["C", 0.1667, 0.6667, 0.4266], ["C", 0.3333, 0.0, 0.4266], ["C", 0.1667, 0.1667, 0.4266], ["C", 0.3333, 0.5, 0.4266], ["C", 0.5, 0.8333, 0.4266], ["C", 0.5, 0.3333, 0.4266], ["C", 0.6667, 0.6667, 0.4266], ["C", 0.8333, 0.0, 0.4266], ["C", 0.6667, 0.1667, 0.4266], ["C", 0.8333, 0.5, 0.4266], ["C", 0.0, 0.8333, 0.4266], ["C", 0.0, 0.3333, 0.4266], ["Si", 0.1667, 0.6667, 0.3895], ["Si", 0.3333, 0.0, 0.3895], ["Si", 0.1667, 0.1667, 0.3895], ["Si", 0.3333, 0.5, 0.3895], ["Si", 0.5, 0.8333, 0.3895], ["Si", 0.5, 0.3333, 0.3895], ["Si", 0.6667, 0.6667, 0.3895], ["Si", 0.8333, 0.0, 0.3895], ["Si", 0.6667, 0.1667, 0.3895], ["Si", 0.8333, 0.5, 0.3895], ["Si", 0.0, 0.8333, 0.3895], ["Si", 0.0, 0.3333, 0.3895], ["C", 1.0, 0.5, 0.3773], ["C", 0.1667, 0.8333, 0.3773], ["C", 0.0, 0.0, 0.3773], ["C", 0.1667, 0.3333, 0.3773], ["C", 0.3333, 0.6667, 0.3773], ["C", 0.3333, 0.1667, 0.3773], ["C", 0.5, 0.5, 0.3773], ["C", 0.6667, 0.8333, 0.3773], ["C", 0.5, 1.0, 0.3773], ["C", 0.6667, 0.3333, 0.3773], ["C", 0.8333, 0.6667, 0.3773], ["C", 0.8333, 0.1667, 0.3773], ["Si", 1.0, 0.5, 0.3401], ["Si", 0.1667, 0.8333, 0.3401], ["Si", 0.0, 0.0, 0.3401], ["Si", 0.1667, 0.3333, 0.3401], ["Si", 0.3333, 0.6667, 0.3401], ["Si", 0.3333, 0.1667, 0.3401], ["Si", 0.5, 0.5, 0.3401], ["Si", 0.6667, 0.8333, 0.3401], ["Si", 0.5, 1.0, 0.3401], ["Si", 0.6667, 0.3333, 0.3401], ["Si", 0.8333, 0.6667, 0.3401], ["Si", 0.8333, 0.1667, 0.3401], ["C", 0.1667, 0.6667, 0.3277], ["C", 0.3333, 0.0, 0.3277], ["C", 0.1667, 0.1667, 0.3277], ["C", 0.3333, 0.5, 0.3277], ["C", 0.5, 0.8333, 0.3277], ["C", 0.5, 0.3333, 0.3277], ["C", 0.6667, 0.6667, 0.3277], ["C", 0.8333, 0.0, 0.3277], ["C", 0.6667, 0.1667, 0.3277], ["C", 0.8333, 0.5, 0.3277], ["C", 0.0, 0.8333, 0.3277], ["C", 0.0, 0.3333, 0.3277], ["H", 0.1667, 0.6667, 0.3067], ["H", 0.3333, 0.0, 0.3067], ["H", 0.1667, 0.1667, 0.3067], ["H", 0.3333, 0.5, 0.3067], ["H", 0.5, 0.8333, 0.3067], ["H", 0.5, 0.3333, 0.3067], ["H", 0.6667, 0.6667, 0.3067], ["H", 0.8333, 0.0, 0.3067], ["H", 0.6667, 0.1667, 0.3067], ["H", 0.8333, 0.5, 0.3067], ["H", 0.0, 0.8333, 0.3067], ["H", 0.0, 0.3333, 0.3067], ["Si", 0.9994, 0.5017, 0.9992], ["Si", 0.1605, 0.8263, 0.9979], ["Si", 0.9941, 0.9949, 0.9998], ["Si", 0.1721, 0.3331, 0.9986], ["Si", 0.3263, 0.6587, 0.9987], ["Si", 0.3322, 0.1648, 0.0068], ["Si", 0.5023, 0.5053, 0.9985], ["Si", 0.6697, 0.8376, 0.9988], ["Si", 0.4977, 0.9957, 0.9974], ["Si", 0.6639, 0.3322, 0.998], ["Si", 0.8315, 0.6659, 0.0086], ["Si", 0.8347, 0.1682, 0.999], ["C", 0.1647, 0.6661, 0.0123], ["C", 0.3307, 0.996, 0.0112], ["C", 0.1631, 0.1618, 0.0123], ["C", 0.3348, 0.4983, 0.0123], ["C", 0.498, 0.83, 0.0109], ["C", 0.4992, 0.3344, 0.0117], ["C", 0.6663, 0.6693, 0.0128], ["C", 0.8335, 0.0022, 0.0125], ["C", 0.6655, 0.1658, 0.0107], ["C", 0.8298, 0.4973, 0.0127], ["C", 0.9995, 0.8329, 0.0129], ["C", 0.0023, 0.3342, 0.0111], ["Si", 0.1666, 0.6664, 0.0488], ["Si", 0.3331, 0.9981, 0.0493], ["Si", 0.1653, 0.1662, 0.0498], ["Si", 0.3333, 0.4999, 0.0488], ["Si", 0.5, 0.8331, 0.0482], ["Si", 0.5, 0.3339, 0.0495], ["Si", 0.6653, 0.6676, 0.0501], ["Si", 0.8329, 0.0007, 0.0491], ["Si", 0.6664, 0.166, 0.0483], ["Si", 0.833, 0.4985, 0.05], ["Si", 0.0005, 0.8337, 0.0501], ["Si", 0.0011, 0.3341, 0.0484], ["C", 0.1667, 0.5, 0.0617], ["C", 0.3333, 0.8333, 0.0617], ["C", 0.1667, 1.0, 0.0617], ["C", 0.3333, 0.3333, 0.0617], ["C", 0.5, 0.6667, 0.0617], ["C", 0.5, 0.1667, 0.0617], ["C", 0.6667, 0.5, 0.0617], ["C", 0.8333, 0.8333, 0.0617], ["C", 0.6667, 1.0, 0.0617], ["C", 0.8333, 0.3333, 0.0617], ["C", 0.0, 0.6667, 0.0617], ["C", 0.0, 0.1667, 0.0617], ["Si", 0.1667, 0.5, 0.0988], ["Si", 0.3333, 0.8333, 0.0988], ["Si", 0.1667, 1.0, 0.0988], ["Si", 0.3333, 0.3333, 0.0988], ["Si", 0.5, 0.6667, 0.0988], ["Si", 0.5, 0.1667, 0.0988], ["Si", 0.6667, 0.5, 0.0988], ["Si", 0.8333, 0.8333, 0.0988], ["Si", 0.6667, 1.0, 0.0988], ["Si", 0.8333, 0.3333, 0.0988], ["Si", 0.0, 0.6667, 0.0988], ["Si", 0.0, 0.1667, 0.0988], ["C", 0.1667, 0.6667, 0.1112], ["C", 0.3333, 0.0, 0.1112], ["C", 0.1667, 0.1667, 0.1112], ["C", 0.3333, 0.5, 0.1112], ["C", 0.5, 0.8333, 0.1112], ["C", 0.5, 0.3333, 0.1112], ["C", 0.6667, 0.6667, 0.1112], ["C", 0.8333, 0.0, 0.1112], ["C", 0.6667, 0.1667, 0.1112], ["C", 0.8333, 0.5, 0.1112], ["C", 0.0, 0.8333, 0.1112], ["C", 0.0, 0.3333, 0.1112], ["Si", 0.1667, 0.6667, 0.1482], ["Si", 0.3333, 0.0, 0.1482], ["Si", 0.1667, 0.1667, 0.1482], ["Si", 0.3333, 0.5, 0.1482], ["Si", 0.5, 0.8333, 0.1482], ["Si", 0.5, 0.3333, 0.1482], ["Si", 0.6667, 0.6667, 0.1482], ["Si", 0.8333, 0.0, 0.1482], ["Si", 0.6667, 0.1667, 0.1482], ["Si", 0.8333, 0.5, 0.1482], ["Si", 0.0, 0.8333, 0.1482], ["Si", 0.0, 0.3333, 0.1482], ["C", 1.0, 0.5, 0.1605], ["C", 0.1667, 0.8333, 0.1605], ["C", 0.0, 0.0, 0.1605], ["C", 0.1667, 0.3333, 0.1605], ["C", 0.3333, 0.6667, 0.1605], ["C", 0.3333, 0.1667, 0.1605], ["C", 0.5, 0.5, 0.1605], ["C", 0.6667, 0.8333, 0.1605], ["C", 0.5, 1.0, 0.1605], ["C", 0.6667, 0.3333, 0.1605], ["C", 0.8333, 0.6667, 0.1605], ["C", 0.8333, 0.1667, 0.1605], ["Si", 1.0, 0.5, 0.1976], ["Si", 0.1667, 0.8333, 0.1976], ["Si", 0.0, 0.0, 0.1976], ["Si", 0.1667, 0.3333, 0.1976], ["Si", 0.3333, 0.6667, 0.1976], ["Si", 0.3333, 0.1667, 0.1976], ["Si", 0.5, 0.5, 0.1976], ["Si", 0.6667, 0.8333, 0.1976], ["Si", 0.5, 1.0, 0.1976], ["Si", 0.6667, 0.3333, 0.1976], ["Si", 0.8333, 0.6667, 0.1976], ["Si", 0.8333, 0.1667, 0.1976], ["C", 0.1667, 0.6667, 0.21], ["C", 0.3333, 0.0, 0.21], ["C", 0.1667, 0.1667, 0.21], ["C", 0.3333, 0.5, 0.21], ["C", 0.5, 0.8333, 0.21], ["C", 0.5, 0.3333, 0.21], ["C", 0.6667, 0.6667, 0.21], ["C", 0.8333, 0.0, 0.21], ["C", 0.6667, 0.1667, 0.21], ["C", 0.8333, 0.5, 0.21], ["C", 0.0, 0.8333, 0.21], ["C", 0.0, 0.3333, 0.21], ["H", 0.1667, 0.6667, 0.231], ["H", 0.3333, 0.0, 0.231], ["H", 0.1667, 0.1667, 0.231], ["H", 0.3333, 0.5, 0.231], ["H", 0.5, 0.8333, 0.231], ["H", 0.5, 0.3333, 0.231], ["H", 0.6667, 0.6667, 0.231], ["H", 0.8333, 0.0, 0.231], ["H", 0.6667, 0.1667, 0.231], ["H", 0.8333, 0.5, 0.231], ["H", 0.0, 0.8333, 0.231], ["H", 0.0, 0.3333, 0.231], ["O", 0.7051, 0.3986, 0.85], ["O", 0.5318, 0.5291, 0.9676], ["Ba", 0.0088, 0.8716, 0.7301], ["O", 0.6685, 0.034, 0.6351], ["O", 0.8125, 0.3143, 0.6126], ["O", 0.9279, 0.806, 0.8457], ["O", 0.6908, 0.8503, 0.9673], ["O", 0.269, 0.0257, 0.6283], ["Ti", 0.3676, 0.7464, 0.6907], ["Ba", 0.5167, 0.5475, 0.5842], ["O", 0.9678, 0.4819, 0.5696], ["O", 0.9166, 0.5731, 0.7325], ["Ti", 0.4048, 0.6428, 0.7983], ["Ti", 0.7835, 0.5419, 0.7581], ["Ba", 0.7187, 0.6143, 0.8219], ["Ba", 0.4212, 0.2111, 0.8649], ["Ba", 0.0934, 0.5038, 0.7584], ["O", 0.9776, 0.5035, 0.9683], ["O", 0.7961, 0.7088, 0.7686], ["O", 0.4212, 0.1996, 0.913], ["O", 0.276, 0.6156, 0.7175], ["O", 0.9348, 0.3019, 0.8564], ["Ti", 0.8568, 0.0253, 0.9461], ["O", 0.7312, 0.9618, 0.9188], ["O", 0.0099, 0.1337, 0.9239], ["Ba", 0.5326, 0.5151, 0.6578], ["Ti", 0.8161, 0.2191, 0.6424], ["O", 0.5493, 0.7889, 0.7797], ["Ba", 0.1278, 0.4942, 0.6059], ["O", 0.21, 0.9703, 0.7665], ["O", 0.4648, 0.6315, 0.8316], ["O", 0.9594, 0.6024, 0.6187], ["O", 0.4274, 0.0532, 0.8254], ["O", 0.1822, 0.1467, 0.7181], ["Ba", 0.822, 0.0303, 0.763], ["O", 0.7732, 0.8937, 0.7243], ["O", 0.484, 0.9882, 0.9661], ["O", 0.148, 0.0311, 0.8747], ["Ba", 0.0347, 0.8573, 0.6053], ["Ba", 0.9798, 0.6087, 0.6712], ["Ba", 0.4632, 0.8885, 0.852], ["Ba", 0.0729, 0.4148, 0.934], ["O", 0.6433, 0.1347, 0.8753], ["Ti", 0.0553, 0.8353, 0.8725], ["O", 0.8432, 0.4017, 0.9043], ["O", 0.5242, 0.7237, 0.6831], ["Ba", 0.7894, 0.9259, 0.6774], ["O", 0.3157, 0.2925, 0.6632], ["O", 0.2511, 0.7118, 0.662], ["O", 0.5342, 0.0103, 0.5711], ["Ba", 0.6868, 0.2227, 0.8081], ["O", 0.82, 0.6425, 0.5713], ["O", 0.2618, 0.6895, 0.8012], ["O", 0.3026, 0.5475, 0.9023], ["O", 0.9805, 0.2092, 0.6392], ["Ba", 0.5519, 0.6503, 0.7368], ["O", 0.975, 0.7815, 0.9046], ["Ba", 0.4205, 0.8165, 0.6165], ["O", 0.3481, 0.2031, 0.571], ["Ti", 0.7895, 0.3226, 0.8716], ["Ba", 0.8088, 0.0824, 0.5876], ["O", 0.3366, 0.4842, 0.777], ["O", 0.6703, 0.344, 0.5689], ["O", 0.303, 0.6328, 0.9678], ["O", 0.1854, 0.316, 0.9677], ["Ba", 0.2145, 0.2272, 0.6172], ["Ba", 0.4015, 0.901, 0.7552], ["O", 0.1803, 0.8315, 0.5716], ["Ba", 0.1638, 0.8685, 0.8108], ["O", 0.8224, 0.4702, 0.7874], ["Ba", 0.1747, 0.004, 0.9317], ["Ba", 0.5068, 0.1709, 0.6052], ["Ba", 0.3295, 0.2392, 0.7573], ["Ba", 0.3796, 0.392, 0.9312], ["O", 0.97, 0.8336, 0.6771], ["O", 0.1371, 0.8222, 0.967], ["O", 0.1891, 0.7788, 0.863], ["Ba", 0.2657, 0.0367, 0.6772], ["O", 0.8217, 0.3062, 0.673], ["O", 0.6636, 0.3476, 0.9669], ["O", 0.1549, 0.3342, 0.5711], ["O", 0.3378, 0.6582, 0.5712], ["Ti", 0.8121, 0.4883, 0.5966], ["Ba", 0.6282, 0.1731, 0.9304], ["Ba", 0.9045, 0.0533, 0.8792], ["O", 0.9519, 0.2699, 0.7364], ["O", 0.6037, 0.4251, 0.7434], ["Ba", 0.1931, 0.5303, 0.8594], ["O", 0.6385, 0.1136, 0.7633], ["O", 0.982, 0.9809, 0.968], ["Ba", 0.1281, 0.3158, 0.6949], ["O", 0.9923, 0.011, 0.5711], ["O", 0.6567, 0.466, 0.6154], ["Ba", 0.4689, 0.7759, 0.9346], ["O", 0.6649, 0.8228, 0.5703], ["Ba", 0.7223, 0.2592, 0.7214], ["O", 0.839, 0.1631, 0.9662], ["O", 0.4203, 0.9252, 0.7036], ["O", 0.3997, 0.5595, 0.6225], ["Ba", 0.8452, 0.6013, 0.9423]]}, "definitions": "The barrier for holes is the channel's valence edge less the insulator's, and that for electrons is the insulator's conduction edge less the channel's. By our own rule, the glass's valence edge passes over one filled level for every 20 anions, which in oxides usually puts it 0.2 to 0.7 eV under the highest, and with nitrogen can put it further. Its conduction edge passes over up to as many empty levels that are spread over fewer than ten atoms.", "run_times": ["r²SCAN and HSE06 on the channel's crystal (8 atoms): 8 s on 16 vCPUs (Intel Xeon).", "melt, quench and vibrations of the glass with PET-MAD, 6 runs (88 atoms): 567 to 1,671 s each on 4 vCPUs (AMD EPYC, Intel Xeon).", "r²SCAN relaxation of the glass in the DFT code, 6 runs (88 atoms): 471 to 1,022 s each on 16 vCPUs (Intel Xeon).", "levels of the glass in the DFT code, once with HSE06 and twice with dielectric-dependent PBE0, 6 runs (88 atoms): 453 to 738 s each on 16 vCPUs (Intel Xeon).", "melt and quench of the insulator on the channel with PET-MAD, 10 runs (268 atoms): 970 to 1,612 s each on 16 vCPUs (AMD EPYC).", "r²SCAN relaxation of the stack in the DFT code, 10 runs (364 atoms): 248 to 932 s each on 16 vCPUs (AMD EPYC, Intel Xeon)."]}